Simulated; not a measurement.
{"formula": "LaBi3", "space_group": "I4/mmm", "property": "optical response and colour of a metal", "method": {"name": "r²SCAN+rVV10", "program": "dft", "known_error": "In our tests on 21 metals, its reflectance near 633 nm missed the measured one by 4 percentage points in the median, but by 19 to 28 in copper, TiN and AuAl₂, and in an earlier test by 38 in VN."}, "notes": ["The spectrum is that of independent particles, without local fields or spin–orbit coupling. The free electrons' damping isn't calculated, but taken as 0.1 eV. The transitions between bands are smeared by 0.1 eV, and their lifetimes, which would smooth peaks and dips, are left out.", "A reflectance is a flat surface's at normal incidence, and the colour is that of its mirror reflection in daylight. They and ε are means over polarisations. The film is free-standing and has that mean ε, and the sunlight is AM1.5G. The sphere is far smaller than the wavelength, and a value for a range is a mean over photon energy.", "r²SCAN+rVV10 misplaces the f levels of La, so the transitions from or to them are unreliable.", "The lowest plasmon is taken as the first energy at which ε₁ rises through zero with an ε₂ under 2, or under 5 if that zero is sharp. The strongest peak of energy loss can lie far higher. Over 8 eV ε₁ often grazes zero, so the plasmon can be many eV wide, and another zero could have counted. Its energy hasn't been tested against measurement."], "caution": "The crystal's structure or ground state is in some doubt; see the notes after the results.", "structure": {"cell": {"a": 4.712, "c": 11.209}, "sites": [["La", "2a", 0, 0, 0], ["Bi", "2b", 0, 0, 0.5], ["Bi", "4d", 0, 0.5, 0.25]], "relaxed_in": "r²SCAN+rVV10", "starting_structure": "a calculated one from the Alexandria database"}, "values": {"unscreened_plasma_energy_of_free_electrons_eV": 6.29, "least_unscreened_plasma_energy_over_polarisations_eV": 5.28, "polarisation_of_plasmon_and_onset": "across c", "lowest_plasmon_eV": 13.03, "interband_onset_eV": null, "reflectance_percent": {"450 nm": 58, "550 nm": 59, "633 nm": 66, "650 nm": 67}, "permittivity_at_633_nm": {"ε1": -10, "ε2": 16}, "interband_ε2": {"0.5 eV": 70, "0.75 eV": 49, "1 eV": 50, "1.25 eV": 32, "1.5 eV": 22, "2 eV": 15, "3 eV": 13, "5 eV": 5.9}, "plasmonic_quality_−ε1/ε2_at_633_nm": 0.64, "colour_CIELAB": {"L*": 82, "a*": 3, "b*": 2, "C*": 4}, "sunlight_absorbed_by_an_opaque_piece_percent": 30, "daylight_through_a_10_nm_film_percent": 26, "width_of_hyperbolic_range_eV": 0.0, "absorption_of_a_small_sphere_in_water_um2_per_um3": {"400 to 700 nm": 17, "700 to 1350 nm": 3.5}, "mean_interband_ε2_from_800_to_2500_nm": 43}, "ground_state": {"method": "r²SCAN+rVV10", "program": "dft", "energy_above_hull_meV_per_atom": 56, "magnetic_order": "none"}, "notes_on_the_results": {"notes": ["The free electrons' plasma energy is 6.29 eV (6.7 across c and 5.3 along c). The plasmon is given for light polarised across c, where the crystal conducts best. With the transitions between bands, the lowest plasmon lies at 13.03 eV, where that polarisation's ε₁ rises through zero and ε₂, with the free electrons' part, is 0.62.", "For light polarised across c, the ε₂ of the transitions between bands is already over 1 at 0.3 eV, the lowest energy that is looked at, so no onset is given. A clear window, in which it stays under 1 just above the plasmon, is looked for only where the plasmon lies under 5 eV.", "At 633 nm, depending on the polarisation, it reflects 68% across c and 61% along c, a contrast of 7 points.", "The absorption of a small sphere of it in water has no strong, clear peak between 0.5 and 5 eV, but rises to 84 μm² per μm³ by 5 eV. The sphere's plasmon needs ε₁ near −3.5 and a small ε₂.", "The remaining notes are on the crystal's structure and ground state.", "Another structure of this formula, one from the Materials Project in space group Pm-3m, lies 28 meV per atom below the crystal."]}, "run_times": {"this_property": ["r²SCAN+rVV10 single point with independent-particle optics (4 atoms, 512 k-points, 77 bands, k·p interpolation between the k-points): 56 s on 4 vCPUs (Intel Xeon)."]}}